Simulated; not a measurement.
{"formula": "Ca4GdO(BO3)3", "space_group": "Cm", "property": "the electronic and static permittivities, Born charges and optical vibrations at Γ", "method": {"name": "the dielectric response, starting from the crystal as relaxed in revPBE+D3", "program": "our DFT code", "run_in": "revPBE+D3", "as_run": ["Our DFT code calculated the response to a field and the vibrations at Γ by perturbation theory in revPBE+D3, for the relaxed crystal, in its magnetic order and averaged over that order's domains."], "by_quantity": ["birefringence: revPBE+D3, of the electrons alone, at long wavelengths; in size", "refractive index: revPBE+D3, of the electrons alone, at long wavelengths"], "in_general": "Perturbation theory gives the electronic permittivity and, except in most magnets, the Born charges. Where it can't take the ground state's functional, another stands in. Harmonic vibrations give the ions' part. Against measurements, r²SCAN's electronic permittivity was typically 5% off (HSE06's 2%), at worst 31% high or 66% low, and the top frequency 3%. Across 120 crystals, r²SCAN's static permittivity was typically 4% off below 20, and 21% above. Our DFT code gives the electrons' response and force constants. A repeat uses VASP. Our own scripts take slopes where runs give only forces or Berry phases, impose symmetry and sum rules, find the modes, and apply Gonze and Lee's formulas."}, "notes": ["Our DFT code calculated the response to a field and the vibrations at Γ by perturbation theory in revPBE+D3, for the relaxed crystal, in its magnetic order and averaged over that order's domains."], "values": {"electronic_permittivity": 3.23, "static_permittivity": 11.3, "refractive_index": 1.797, "birefringence": 0.037, "lowest_optical_vibration_at_Γ_in_cm⁻¹": 45, "highest_vibration_at_Γ_without_the_longitudinal_shift_in_cm⁻¹": 1322, "highest_vibration_at_Γ_with_the_longitudinal_shift_in_cm⁻¹": 1327}, "structure": {"cell": {"a": 8.088, "b": 16.05, "c": 3.549, "beta": 101.13}, "sites": [["Ca", "4b", 0, 0.1125, 0], ["Ca", "4b", 0.1223, 0.3171, 0.3268], ["Gd", "2a", 0.3592, 0, 0.6704], ["B", "2a", 0.7336, 0, 0.373], ["B", "4b", 0.3096, 0.1944, 0.7547], ["O", "2a", 0.1848, 0, 0.0911], ["O", "2a", 0.5589, 0, 0.2726], ["O", "4b", 0.1513, 0.1721, 0.5569], ["O", "4b", 0.3198, 0.4251, 0.4227], ["O", "4b", 0.3291, 0.2689, 0.9534], ["O", "4b", 0.4478, 0.1425, 0.7506]], "relaxed_in": "revPBE+D3", "starting_structure": "a measured one from the Crystallography Open Database"}, "notes_on_the_results": {"notes": ["Electronic permittivity ε∞, with the ions held: 3.25 along b, and from 3.15 to 3.29 in the plane of a and c, with a mean of 3.23. Well below the gap and above the vibrations, the mean gives a refractive index of 1.797, and the birefringence is 0.037.", "Born charges in e, as means over directions, with their range over an element's sites: Ca +2.42 to +2.48, Gd +3.78, B +1.91 to +2.10, O −2.38 to −1.86.", "Static permittivity, with the ions free and the cell held: 12.7 along b, and from 9.26 to 11.9 in the plane of a and c, with a mean of 11.3. Of the 8.06 that the ions add to the mean, 1.12 comes from the vibration at 128 cm⁻¹ (kinetic energy 50% O and 38% Ca) and 0.81 from that at 309 cm⁻¹ (56% O and 37% Ca). The lowest vibration that adds 0.1 or more is at 89 cm⁻¹ (54% Gd, 25% O and 18% Ca), and adds 0.40. The polar vibrations' mean frequency, weighted by what each adds and taken over inverse squares, is 178 cm⁻¹.", "Optical vibrations at Γ, without the longitudinal shift, run from 45 to 1322 cm⁻¹, and number 51. The lowest one's kinetic energy is 49% O, 29% Ca and 22% Gd, and the highest one's 70% B and 30% O. With the field that a long polar wave brings, the highest frequency in any direction is 1327 cm⁻¹."]}, "run_times": {"this_calculation": ["Our DFT code, revPBE+D3 DFPT Γ-point phonons, permittivity and Born charges with their ground state (36 atoms, 36 k-points, spin-polarised): 2.7 h on 16 vCPUs (AMD EPYC)."]}}